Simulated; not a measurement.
{"film": "amorphous In–Zn oxide (In:Zn = 1:5)", "defect": "an oxygen vacancy", "method": "Plane-wave PAW DFT in VASP 6.6.1, with the potentials In_d, Ga_d_GW, Zn, O and H, at 450 eV, in a periodic amorphous cell of about 72 metal atoms, made self-consistent at the one k-point (¼, ¼, ¼). Each run begins with a rough one in PBEsol, which in a charged cell gives a BRMIX warning, as it starts from neutral atoms. Every run is a single point at a structure that r²SCAN relaxed in our DFT code, in a cell that a learned potential had quenched. A defect's structure is a minimum from a search about one site. It needn't be the lowest there, nor its charge the stable one. The cell has one defect for about 100 O, and a uniform background cancels any charge. Its O are matched to the perfect film's by the least movement, which also names any vacant site, and a distance from the defect is from the nearest of that site and its H. r²SCAN and LAK are meta-GGAs, and HSE06 is a screened hybrid. A quadrupole coupling, as NMR sees it, is C_Q = eQV_zz/h, where V_zz is the largest principal value in size of the electric field gradient at the nucleus, with the atoms at rest and no spin. η is that tensor's asymmetry, from 0 to 1, and near 1 the sign of C_Q means little. Q is 2.85783 for ²H, −25.58 for ¹⁷O, 772 for ¹¹⁵In, 107 for ⁷¹Ga and 122 for ⁶⁷Zn, in mb (Pyykkö, Mol. Phys. 116, 1328, 2018), the last good to 8%. The cores are frozen, so their polarisation is left out. The atoms described are any H, any hydroxyl's O, the nearest metal to any H on metal and, where electrons are trapped, the nearby metal or pair of metals whose spheres gain most s electrons in r²SCAN. Beside an H, those must also match the metals that hold the electrons in our DFT code. If that leaves no O or no metal, the most changed one is added, which is that within 4 Å whose 1s level the defect moves most, up or down. In, Ga and Zn count as bonded to O within 2.65, 2.35 and 2.5 Å, and to H within 2.45, 2.2 and 2.25, and H to O within 1.3.", "film's_making": "The film is modelled by 6 cubic, periodic and stoichiometric cells of 150 atoms, with no surface and no hydrogen of their own. A learned potential cooled each from a melt, at 30 K/ps from 1,900 to 700 K, at no pressure. Most compositions were cooled more slowly, but those like this one then tend to crystallise. 2 more of this film's cells were dropped for beginning to crystallise. r²SCAN relaxed the cells to zero pressure, though a cube keeps a shear stress of about 1 GPa, and aged them: it put a vacancy (neutral, and +2) or a proton at each O, or a hydride beside each metal atom, relaxed, undid that and relaxed again, and kept any form that was over 0.04 eV lower with no O–O or metal–metal bond. A wider search can still find lower ones. A sputtered or ALD film isn't made so, and its structure may differ.", "known_errors": "Against PySCF's r²SCAN with all electrons in 11 small molecules, the gradients at In, Ga and Zn were on average 10 to 12% too small with the usual potentials, and 2 to 4% with semicore ones, which free the next s and p shells. With either they were about 4% too small at O, and 3% too large at H. In four cells of amorphous InGaZnO₄, semicore potentials raised In's by 10%, Ga's by 9% and Zn's by 4%. No value here is corrected for that. In five defects' cells with the usual potentials, a cutoff of 600 eV or four k-points moved an element's in r²SCAN by under 1% on average. No larger cell was tried, and no second code has repeated a film.", "lab_check": "Against seven measured couplings of Zn, Ga and O in crystalline oxides and hydroxides, r²SCAN's median miss was 20%, which misses our bar of 15%, LAK's 20% and HSE06's 18%. r²SCAN's were 20 to 26% too small at three Ga, 43% at the one Zn, and up to 17% too large at three O. With semicore potentials, which we tried afterwards, its median miss was 18%. We found none at In or H, or in a film.", "series": "Quadrupole couplings: oxygen vacancies in amorphous In–Zn oxide (In:Zn = 1:5)", "cell": {"name": "cell 1, site 131", "atoms_with_no_defect": "In12 Zn60 O78", "side_Å": 12.31, "film's_density_g/cm³": 5.92}, "charge": "0", "metals_about_the_vacant_site_in_the_perfect_film": "InZn3", "atoms_within_4_Å_of_the_defect_or_described_below,_by_their_numbers_in_this_cell,_xyz_in_Å": "the vacant site: 0.00 0.00 0.00; Zn 32: -1.03 1.29 -0.14; Zn 58: -0.60 -0.90 -1.43; Zn 65: 0.13 -0.34 2.09; In 9: 2.02 -0.79 0.03; O 76: 0.78 -2.24 -0.84; O 135: -1.87 0.00 1.86; O 88: 1.98 0.45 1.78; Zn 47: 1.39 1.70 -1.93; O 120: -0.19 2.73 1.16; O 83: -0.37 2.45 -1.73; O 130: -2.41 -1.75 -0.89; O 82: 2.77 0.28 -1.63; O 121: 1.44 -2.15 2.06; Zn 37: -2.71 -1.58 1.10; O 93: -3.00 1.63 -0.15; O 128: -0.23 -1.04 -3.30; O 97: 2.44 2.73 -0.34; In 11: 1.95 2.73 1.72; Zn 53: 0.17 -3.87 0.14", "about_this_form": ["In r²SCAN this form's highest filled level lies over the conduction edge or within 0.3 eV of it, so in a larger cell the band may take its electrons.", "The perfect film here is a lower form of the cell, to which the search for this defect led."], "nuclei": [{"nucleus": "¹⁷O of atom 88", "is": "the most changed O within 4 Å", "neighbours_(and_how_many_O_each_metal_has)": "Zn at 2.03 Å (4 O), In at 2.15 Å (5 O), In at 2.21 Å (5 O), In at 2.28 Å (6 O)", "from_the_defect_Å": 2.7, "in_the_perfect_film": "Zn at 2.11 Å (5 O), In at 2.15 Å (5 O), In at 2.19 Å (6 O), In at 2.25 Å (6 O)", "moved_from_there_Å": 0.09, "in_the_perfect_film_in_r²SCAN": {"C_Q_MHz": 1.72, "η": 0.76}, "C_Q_MHz": {"r²SCAN": -1.32, "LAK": -1.21, "HSE06": -1.33}, "η": {"r²SCAN": 0.53, "LAK": 0.47, "HSE06": 0.81}}, {"nucleus": "⁶⁷Zn of atom 58", "is": "a metal with a share of the trapped electrons", "neighbours": "O at 1.91, 2.02 and 2.07 Å; nearest metal Zn at 2.58 Å", "from_the_defect_Å": 1.79, "in_the_perfect_film": "O at 1.89, 1.97, 2.00 and 2.03 Å; nearest metal Zn at 2.76 Å", "moved_from_there_Å": 0.24, "s_electrons_gained_in_r²SCAN": 0.05, "in_the_perfect_film_in_r²SCAN": {"C_Q_MHz": -21.2, "η": 0.98}, "C_Q_MHz": {"r²SCAN": -16.7, "LAK": -16.9, "HSE06": -17.4}, "η": {"r²SCAN": 0.68, "LAK": 0.6, "HSE06": 0.56}}], "other_atoms_within_4_Å": {"columns": "the atom (and its neighbours), its distance from the defect in Å, C_Q in MHz in the perfect film in r²SCAN, the same here in r²SCAN, LAK and HSE06, and η here in r²SCAN", "rows": ["Zn 32 (3 O, was 4 O) 1.66 -19.0 -8.9 -9.2 -9.4 0.64", "Zn 65 (4 O, was 5 O) 2.12 40.5 27.2 28.0 28.0 0.43", "In 9 (5 O, was 6 O) 2.17 75 -135 -133 -141 0.93", "O 76 (InZn3) 2.52 -1.96 2.54 2.34 2.53 0.71", "O 135 (Zn4) 2.64 2.85 2.83 2.82 2.85 0.49", "Zn 47 (4 O) 2.92 25.7 26.1 26.7 27.0 0.86", "O 120 (In2Zn2) 2.97 -2.27 2.29 2.20 2.43 0.81", "O 83 (Zn4) 3.02 2.18 -2.63 -2.43 -2.61 0.65", "O 130 (Zn4) 3.11 2.99 2.55 2.34 2.68 0.79", "O 82 (InZn3) 3.23 -1.17 -1.39 -1.28 -1.43 0.30", "O 121 (In2Zn3) 3.31 -2.84 -2.75 -2.68 -2.84 0.90", "Zn 37 (4 O) 3.33 26.7 29.8 30.5 30.2 0.56", "O 93 (Zn4) 3.42 -3.27 2.78 -2.69 2.89 0.98", "O 128 (Zn3) 3.47 4.11 4.14 3.84 4.30 0.53", "O 97 (In2Zn2) 3.68 -3.13 -3.15 -2.97 -3.40 0.65", "In 11 (6 O) 3.77 -187 201 200 213 0.99", "Zn 53 (4 O) 3.88 27.6 25.8 26.4 26.2 0.35"]}, "run_times": ["r²SCAN ground state, with core levels and field gradients, in VASP, 2 runs (149 to 150 atoms): 295 to 401 s each on 16 vCPUs (AMD EPYC, Intel Xeon).", "LAK ground state, with core levels and field gradients, in VASP (149 atoms): 449 s on 16 vCPUs (Intel Xeon).", "HSE06 ground state, with core levels and field gradients, in VASP (149 atoms): 3,441 s on 16 vCPUs (AMD EPYC)."]}